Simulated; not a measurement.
{"material": "Fdd2 Y₃Ge₅(001) on Fm-3m La(110)", "family": "joints between two conductors", "design": {"substrate": "La Fm-3m", "film": "Y3Ge5", "fit": 1}, "method": "One abrupt interface between two stoichiometric slabs in vacuum, at 0 K, with the film strained to the substrate. Indices are on the axes of each space group's standard setting. Each crystal was relaxed beforehand in r²SCAN+rVV10 in VASP. The learned potential PET-MAD ranked its faces and endings, and with D3 chose the arrangement, and but for magnetic metals and some other magnets set the film's thinning and inner displacements and each slab's far face, which DFT holds as they are. r²SCAN+rVV10 in our DFT code (PAW, 480 eV, dipole correction) relaxed up to 6 Å on each side of the interface, and the same atoms of each slab alone, for up to three pairs of endings. The values are those of the pair with the highest work of separation less the cost of its two cuts, which is the potential's less what the bare slabs gain in DFT.", "check_against_measurements": {"summary": "The works were compared with published values for 30 pairs. The 6 pairs of solid elements, whose values rest on estimated surface energies, were 0.27 J/m² off (root mean square), but the 24 of a metal on a carbide, nitride or boride, mostly measured as liquid drops and then raised by 28% (the median by which the solid metals' calculated surface energies exceed their liquids' measured surface tensions), were 1.3 J/m² too high on average, and their differences hardly beat predicting none (1.15 against 1.26 J/m²). The work functions of 41 faces, nearly all of elements, were 0.31 eV off, and 0.11 eV too low on average. Works between other compounds, and the distance, are unchecked. About a fifth of the library was added after this comparison: most of its magnets, ordered alloys and semimetals, every crystal of over 24 atoms, and those with Pr, Nd or a noble gas.", "properties": {"work of separation": {"bar": "missed, with an error in a change of 1.18 J/m², against a bar of 0.45 and 1.44 for predicting no change", "least_change_taken_as_resolved": "1.45 J/m²"}, "contact potential": {"bar": "missed, with an error in a change of 0.41 eV, against a bar of 0.30 and 0.82 for predicting no change", "least_change_taken_as_resolved": "0.45 eV"}}}, "warnings": ["Nothing tests how far the two crystals would react in time, or whether this interface could be grown. Other faces, endings or oxygen contents can give very different values."], "caution": "Some of these results are doubtful; see the notes after them.", "substrate": {"formula": "La", "space_group": "Fm-3m", "lattice_lengths_A": [5.255, 5.255, 5.255], "face": "(110)", "cells_in_the_ending": 1, "outer_planes_before_relaxing": "La, La at 1.9 Å", "bare_work_function_eV": 2.9}, "film": {"formula": "Y3Ge5", "space_group": "Fdd2", "lattice_lengths_A": [5.744, 17.311, 13.691], "face": "(001)", "cells_in_the_ending": 1, "outer_planes_before_relaxing": "Ge₂, Ge at 0.5 Å, Y₃ at 1.4 Å, Ge₂ at 2.5 Å", "on_the_relaxed_bare_face": "each element's outermost atom lies at a depth of 0.0 Å for Ge and 1.2 Å for Y", "note": "The lattice lengths are the unstrained crystal's, and the bare levels the strained film's.", "bare_work_function_eV": 4.38}, "fit": "2 cells of Y₃Ge₅(001) on 5 of La(110), with [1-10] along [1-11], in 97.6 Å² and 99 atoms; the film is strained by +1.9% and −3.6% in the plane and +0.7% along its normal", "values": {"work_of_separation_J_per_m2": 2.46, "shortest_distance_across_A": 2.8, "contact_potential_eV": 1.48}, "standard_errors": {}, "definitions": {"work_of_separation_J_per_m2": "The energy to part the interface into two relaxed slabs, with the film still strained.", "shortest_distance_across_A": "The shortest distance between an atom of the substrate and one of the film.", "contact_potential_eV": "The film's work function less the substrate's, on the bare faces that join."}, "search": ["the learned potential PET-MAD, with D3's dispersion, relaxed 32 placings, and has a work of separation of 2.48 J/m² for this one", "Y₃Ge₅ ends, before relaxing and in one cell of its face, in Ge₂, Ge at 0.5 Å, Y₃ at 1.4 Å, Ge₂ at 2.5 Å"], "other_endings": [], "bonding": "shortest distance across 2.80 Å (Ge–La, the film's atom first); contacts within 1.17 times their covalent radii and 0.7 Å of both atoms' shortest: Ge–La 24.6 per nm² at 2.80–3.64 Å, Y–La 4.1 per nm² at 3.30–3.90 Å", "structure": {"cell_A": [[-7.431, 5.255, 0.0], [-3.716, -10.509, 0.0], [0.0, 0.0, 38.4]], "symbols": "La La La La La La La La La La La La La La La La La La La La La La La La La La La La La La La La La La La Ge Ge Y Y Y Ge Ge Ge Ge Ge Y Y Y Ge Ge Ge Ge Ge Y Y Y Ge Ge Ge Ge Ge Y Y Y Ge Ge Ge Ge Ge Y Y Y Ge Ge Ge Ge Ge Y Y Y Ge Ge Ge Ge Ge Y Y Y Ge Ge Ge Ge Ge Y Y Y Ge Ge Ge", "substrate_atoms": 35, "positions_from_the_learned_potential_A": [[-7.44, -5.29, 6.65], [-5.59, -2.65, 8.28], [-7.43, -5.25, 10.14], [-5.57, -2.63, 12.0], [-7.51, -5.44, 13.93], [-6.57, -3.38, 16.41], [-8.72, -6.02, 17.55], [-7.44, -0.03, 6.65], [-5.59, 2.61, 8.28], [-7.43, 0.0, 10.14], [-5.57, 2.63, 12.0], [-7.68, -0.29, 14.0], [-6.66, 2.71, 14.88], [-1.64, -4.53, 17.62], [-3.72, -5.29, 6.65], [-1.87, -2.65, 8.28], [-3.71, -5.25, 10.14], [-1.86, -2.63, 12.0], [-3.79, -5.76, 13.84], [-3.24, -2.51, 14.61], [-4.38, -5.42, 16.8], [-3.72, -0.03, 6.65], [-5.59, -7.9, 8.28], [-3.71, 0.0, 10.14], [-5.57, -7.88, 12.0], [-3.91, 0.46, 13.81], [-6.02, -7.92, 16.41], [-5.57, 0.01, 16.99], [-7.44, 5.22, 6.65], [-9.3, -2.65, 8.28], [-11.14, -5.25, 10.14], [-9.29, -2.63, 12.0], [-3.86, -10.06, 13.88], [-9.59, -2.79, 16.53], [-1.51, -0.5, 16.97], [-2.68, -2.15, 31.74], [-4.83, 1.49, 31.75], [-2.0, 0.53, 30.69], [-5.51, -1.19, 30.7], [-7.47, 2.3, 30.52], [-10.26, -5.58, 29.75], [-3.02, -2.18, 29.31], [-4.49, 1.53, 29.31], [-6.5, 0.47, 28.24], [-1.01, -1.12, 28.23], [-5.59, 3.22, 27.13], [-1.92, -3.87, 27.13], [-3.76, -0.32, 27.06], [-6.54, -8.2, 26.26], [-6.75, 0.97, 25.74], [-0.76, -1.62, 25.74], [-1.83, 0.52, 24.77], [-5.68, -1.17, 24.77], [-2.81, -2.18, 23.69], [-4.68, 1.51, 23.68], [-10.25, -5.59, 23.62], [-7.46, 2.3, 22.65], [-2.42, 0.29, 22.29], [-5.05, -1.0, 22.27], [-5.53, 3.21, 21.08], [-1.98, -3.84, 21.01], [-6.52, 0.57, 20.36], [-0.89, -1.23, 20.31], [-6.52, -8.31, 20.17], [-3.68, -0.43, 19.25], [-7.0, 2.52, 18.08], [-3.84, -2.4, 17.5], [-4.53, -7.4, 31.74], [-6.68, -3.76, 31.75], [-3.85, -4.72, 30.69], [-7.37, -6.44, 30.7], [-9.33, -2.95, 30.52], [-8.4, -0.32, 29.75], [-4.87, -7.44, 29.31], [-6.35, -3.72, 29.31], [-8.36, -4.78, 28.24], [-2.87, -6.38, 28.23], [-7.45, -2.04, 27.13], [-3.77, -9.12, 27.13], [-5.61, -5.58, 27.06], [-4.68, -2.95, 26.26], [-8.61, -4.29, 25.74], [-2.62, -6.87, 25.74], [-3.69, -4.73, 24.77], [-7.54, -6.42, 24.77], [-4.76, -7.36, 23.69], [-6.5, -3.78, 23.67], [-8.41, -0.28, 23.62], [-9.37, -2.91, 22.85], [-3.96, -4.81, 22.32], [-7.18, -6.31, 22.31], [-7.45, -2.04, 21.4], [-3.87, -9.06, 21.4], [-8.5, -4.5, 20.42], [-2.94, -6.56, 20.25], [-4.89, -3.06, 20.11], [-6.1, -5.65, 19.11], [-7.66, -1.76, 18.83], [-3.7, -9.2, 18.83]], "relaxed_positions_A": [[-7.44, -5.29, 6.65], [-5.59, -2.65, 8.28], [-7.43, -5.25, 10.14], [-5.57, -2.63, 12.0], [-7.47, -5.37, 13.94], [-6.58, -3.35, 16.55], [-8.7, -6.03, 17.64], [-7.44, -0.03, 6.65], [-5.59, 2.61, 8.28], [-7.43, 0.0, 10.14], [-5.57, 2.63, 12.0], [-7.58, -0.51, 14.0], [-6.71, 2.54, 15.0], [-1.63, -4.57, 17.78], [-3.72, -5.29, 6.65], [-1.87, -2.65, 8.28], [-3.71, -5.25, 10.14], [-1.86, -2.63, 12.0], [-3.69, -5.63, 13.97], [-3.19, -2.36, 14.75], [-4.37, -5.44, 16.91], [-3.72, -0.03, 6.65], [-5.59, -7.9, 8.28], [-3.71, 0.0, 10.14], [-5.57, -7.88, 12.0], [-3.9, 0.5, 13.87], [-6.08, -8.01, 16.46], [-5.52, -0.0, 17.12], [-7.44, 5.22, 6.65], [-9.3, -2.65, 8.28], [-11.14, -5.25, 10.14], [-9.29, -2.63, 12.0], [-3.8, -10.06, 13.95], [-9.63, -2.78, 16.64], [-1.46, -0.59, 17.14], [-2.67, -2.16, 31.92], [-4.82, 1.48, 31.92], [-1.99, 0.52, 30.87], [-5.5, -1.2, 30.88], [-7.46, 2.29, 30.7], [-10.25, -5.59, 29.93], [-3.01, -2.2, 29.49], [-4.49, 1.52, 29.49], [-6.49, 0.46, 28.41], [-1.0, -1.14, 28.41], [-5.58, 3.2, 27.31], [-1.91, -3.88, 27.31], [-3.75, -0.34, 27.24], [-6.53, -8.22, 26.43], [-6.74, 0.95, 25.92], [-0.75, -1.63, 25.92], [-1.82, 0.51, 24.95], [-5.67, -1.18, 24.94], [-2.82, -2.19, 23.82], [-4.65, 1.48, 23.82], [-10.25, -5.62, 23.78], [-7.45, 2.29, 22.86], [-2.29, 0.32, 22.48], [-5.23, -1.07, 22.49], [-5.54, 3.17, 21.27], [-1.97, -3.85, 21.2], [-6.53, 0.55, 20.51], [-0.87, -1.25, 20.46], [-6.53, -8.31, 20.32], [-3.65, -0.48, 19.41], [-6.94, 2.48, 18.21], [-3.82, -2.46, 17.66], [-4.53, -7.42, 31.92], [-6.68, -3.78, 31.92], [-3.85, -4.74, 30.87], [-7.36, -6.45, 30.88], [-9.32, -2.97, 30.7], [-8.39, -0.34, 29.93], [-4.87, -7.45, 29.49], [-6.34, -3.74, 29.49], [-8.35, -4.8, 28.41], [-2.86, -6.39, 28.41], [-7.44, -2.05, 27.31], [-3.77, -9.14, 27.31], [-5.61, -5.59, 27.24], [-4.68, -2.96, 26.43], [-8.6, -4.3, 25.92], [-2.61, -6.88, 25.92], [-3.68, -4.75, 24.95], [-7.53, -6.44, 24.94], [-4.74, -7.38, 23.85], [-6.48, -3.81, 23.83], [-8.39, -0.29, 23.77], [-9.35, -2.95, 23.18], [-3.94, -4.83, 22.48], [-7.2, -6.34, 22.48], [-7.51, -2.08, 21.54], [-3.82, -9.05, 21.54], [-8.51, -4.53, 20.58], [-2.93, -6.57, 20.39], [-4.91, -3.08, 20.28], [-6.12, -5.65, 19.24], [-7.65, -1.77, 18.96], [-3.72, -9.19, 18.96]], "largest_force_eV_per_A": 0.077}, "notes_on_the_results": {"warnings": ["The joined cell has rearranged, moving an atom of La in La by 1.9 Å and an atom of Ge in Y₃Ge₅ by 3.1 Å, and another search could end elsewhere.", "Alone, the slab of La has rearranged, moving an atom of La by 2.2 Å. Its bare levels are that slab's, and the work is measured against it.", "In the joined cell, through much of the slab of La, some distances between neighbours have changed by about 0.6 Å beyond any strain, so it may no longer have the structure that is named.", "Alone, the slab of Y₃Ge₅ has rearranged, moving an atom of Ge by 1.3 Å. Its bare levels are that slab's, and the work is measured against it."]}, "run_times": ["structure search with the learned potential PET-MAD and D3 (99 atoms): 172 s on 16 vCPUs (Intel Xeon).", "r²SCAN+rVV10 relaxation of a slab in our DFT code, 2 runs (64 to 99 atoms): 60 to 346 s each on 16 vCPUs (AMD EPYC).", "r²SCAN+rVV10 single point of a slab in our DFT code, 2 runs (64 to 99 atoms): 45 to 367 s each on 16 vCPUs (AMD EPYC).", "r²SCAN+rVV10 relaxation of a slab in our DFT code (35 atoms): 446 s on 16 vCPUs (Intel Xeon).", "r²SCAN+rVV10 single point of a slab in our DFT code (35 atoms): 144 s on 16 vCPUs (AMD EPYC)."]}